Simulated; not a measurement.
{"formula": "Y3GaS6", "space_group": "Cmc2_1", "property": "effective masses", "method": {"name": "r²SCAN without spin–orbit coupling or phonons, as the bare bands' conductivity masses, averaged over each edge's carriers at 300 K", "program": "The DFT code and BoltzTraP2 26.3.1", "known_error": "In our tests against HSE06 with spin–orbit coupling, r²SCAN's mean masses were 8% off for the electrons of 12 semiconductors and 13% off for the holes of nine, which were mostly too light."}, "notes": ["A carrier's mass is the harmonic mean over directions.", "The distance to the next band is the least at one k-point, among the states within 0.1 eV of the edge.", "Coordinates of k are in the reciprocal axes of the conventional cell.", "The remaining notes are on the crystal's structure and ground state.", "The gap in r²SCAN is typically 20 to 30% too narrow, by our tests."], "structure": {"cell": {"a": 10.695, "b": 13.288, "c": 6.451}, "sites": [["Y", "4a", 0, 0.0984, 0], ["Y", "8b", 0.185, 0.4002, 0.0873], ["Ga", "4a", 0, 0.2995, 0.6249], ["S", "4a", 0, 0.2832, 0.2757], ["S", "4a", 0, 0.459, 0.7689], ["S", "8b", 0.1626, 0.0299, 0.2927], ["S", "8b", 0.1647, 0.2331, 0.8024]], "relaxed_in": "r²SCAN", "starting_structure": "a calculated one from the Materials Project"}, "values": {"electron_mass_mₑ": 0.87, "electron_masses_by_direction_mₑ": {"along a": 0.62, "along b": 1.1, "along c": 1.1}, "electron_density_of_states_mass_mₑ": 1.8, "effective_density_of_conduction_states_at_300_K_per_cm3": 6e+19, "conduction_bottom_at": "zone-boundary point k = (0, 1, 0)", "distance_to_the_next_conduction_band_eV": 0.0, "hole_mass_mₑ": 0.92, "hole_masses_by_direction_mₑ": {"along a": 0.48, "along c": 0.86, "along b": 29}, "hole_density_of_states_mass_mₑ": 1.8, "effective_density_of_valence_states_at_300_K_per_cm3": 6e+19, "valence_top_at": "Γ", "distance_to_the_next_valence_band_eV": 0.01}, "ground_state": {"method": "r²SCAN", "program": "dft", "energy_above_hull_meV_per_atom": 0, "magnetic_order": "none"}, "run_times": {"this_property": ["r²SCAN single point with band energies (20 atoms, 24 k-points, bands at 27 k-points): 94 s on 4 vCPUs (AMD EPYC 7R43).", "r²SCAN single point with band energies, 2 runs (20 atoms, 24 k-points): 60 s (bands at 255 k-points) and 76 s (bands at 173 k-points) on 16 vCPUs.", "r²SCAN single point with band energies, 3 runs (20 atoms, 24 k-points): from 7 s (bands at 249 k-points) to 9 s (bands at 320 k-points) on one H100 GPU, summing to 24 s.", "BoltzTraP2, band interpolation and Boltzmann transport (20 atoms, 7 bands, 672 irreducible k-points): 12 s on 4 vCPUs (AMD EPYC).", "Together these used 43 vCPU-minutes and 24 s of an H100."]}}